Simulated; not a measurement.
{"formula": "PdCu5Zn2", "space_group": "Pbam", "property": "optical response and colour of a metal", "method": {"name": "r²SCAN", "program": "dft", "known_error": "In our tests on 21 metals, its reflectance near 633 nm missed the measured one by 4 percentage points in the median, but by 19 to 28 in copper, TiN and AuAl₂, and in an earlier test by 38 in VN."}, "notes": ["The spectrum is that of independent particles, without local fields or spin–orbit coupling. The free electrons' damping isn't calculated, but taken as 0.1 eV. The transitions between bands are smeared by 0.1 eV, and their lifetimes, which would smooth peaks and dips, are left out.", "A reflectance is a flat surface's at normal incidence, and the colour is that of its mirror reflection in daylight. They and ε are means over polarisations. The film is free-standing and has that mean ε, and the sunlight is AM1.5G. The sphere is far smaller than the wavelength, and a value for a range is a mean over photon energy.", "r²SCAN puts the filled d bands of Cu too high, so any transitions from them begin too low, in a true metal by some tenths of an eV.", "The lowest plasmon is taken as the first energy at which ε₁ rises through zero with an ε₂ under 2, or under 5 if that zero is sharp. The strongest peak of energy loss can lie far higher. Over 8 eV ε₁ often grazes zero, so the plasmon can be many eV wide, and another zero could have counted. Its energy hasn't been tested against measurement."], "structure": {"cell": {"a": 5.204, "b": 10.377, "c": 3.663}, "sites": [["Pd", "2a", 0, 0, 0], ["Cu", "2c", 0, 0.5, 0], ["Cu", "4g", 0.009, 0.255, 0], ["Cu", "4h", 0.2395, 0.63, 0.5], ["Zn", "4h", 0.2454, 0.8747, 0.5]], "relaxed_in": "r²SCAN", "starting_structure": "a calculated one from the Alexandria database"}, "values": {"unscreened_plasma_energy_of_free_electrons_eV": 6.33, "least_unscreened_plasma_energy_over_polarisations_eV": 5.88, "polarisation_of_plasmon_and_onset": "along c", "lowest_plasmon_eV": 10.27, "interband_onset_eV": null, "reflectance_percent": {"450 nm": 58, "550 nm": 70, "633 nm": 75, "650 nm": 76}, "permittivity_at_633_nm": {"ε1": -14, "ε2": 11}, "interband_ε2": {"0.5 eV": 157, "0.75 eV": 52, "1 eV": 27, "1.25 eV": 17, "1.5 eV": 13, "2 eV": 9.9, "3 eV": 7.1, "5 eV": 6.4}, "plasmonic_quality_−ε1/ε2_at_633_nm": 1.3, "colour_CIELAB": {"L*": 87, "a*": 1, "b*": 10, "C*": 11}, "sunlight_absorbed_by_an_opaque_piece_percent": 23, "daylight_through_a_10_nm_film_percent": 36, "width_of_hyperbolic_range_eV": 0.0, "absorption_of_a_small_sphere_in_water_um2_per_um3": {"400 to 700 nm": 25, "700 to 1350 nm": 2.4}, "mean_interband_ε2_from_800_to_2500_nm": 41}, "ground_state": {"method": "r²SCAN", "program": "dft", "energy_above_hull_meV_per_atom": 26, "magnetic_order": "none"}, "notes_on_the_results": {"notes": ["The free electrons' plasma energy is 6.33 eV (5.9 along a, 6.2 along b and 6.9 along c). The plasmon is given for light polarised along c, where the crystal conducts best. With the transitions between bands, the lowest plasmon lies at 10.27 eV, where that polarisation's ε₁ rises through zero and ε₂, with the free electrons' part, is 2.0.", "For light polarised along c, the ε₂ of the transitions between bands is already over 1 at 0.3 eV, the lowest energy that is looked at, so no onset is given. A clear window, in which it stays under 1 just above the plasmon, is looked for only where the plasmon lies under 5 eV.", "At 633 nm, depending on the polarisation, it reflects 71% along a, 75% along b and 79% along c, a contrast of 8 points.", "The absorption of a small sphere of it in water has no strong, clear peak between 0.5 and 5 eV, but rises to 78 μm² per μm³ by 5 eV. The sphere's plasmon needs ε₁ near −3.5 and a small ε₂."]}, "run_times": {"this_property": ["r²SCAN single point with independent-particle optics (16 atoms, 288 k-points, 144-point k-mesh for the optics, 214 bands, k·p interpolation between the k-points): 6.6 min on 4 vCPUs (Intel Xeon)."]}}